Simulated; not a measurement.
{"formula": "Hg5Te4S", "space_group": "R3m", "property": "Seebeck coefficient against doping and temperature", "of": {"carriers": "holes"}, "method": {"name": "Boltzmann equation at a constant relaxation time, on r²SCAN's bands with spin–orbit coupling and without rVV10", "program": "The DFT code and BoltzTraP2 26.3.1", "known_error": "In our tests on six undoped semimetals at 300 K, it had the wrong sign in four, and missed the measured coefficients by 9 to 177 μV/K. In later tests with the DFT code on ScAs and WSi₂, whose bands overlap by over 1 eV, it had the right signs, and missed their small coefficients by up to 7 μV/K. In our tests on 18 doped crystals with gaps under 1 eV in r²SCAN, it missed 76 measured coefficients by 24 μV/K in the median, and nine in ten by under 100. Our checks add no k-points between the lines that a note describes, so a value can occasionally be off by several times what they show, above all where many bands cross near an edge, as in a supercell."}, "notes": ["The undoped values hang on the gap, and the coefficient above all on the assumption that electrons and holes have the same relaxation time.", "Each mass is that of one parabolic band with as many holes and the same conductivity or Seebeck coefficient. Those are of the holes alone, and count the undoped crystal's own among them.", "The values without an axis are for grains of all orientations side by side.", "While one sign of carrier conducts, the coefficient depends on how the relaxation time changes with energy, and not on its length. The second set of values has scattering in proportion to the density of states, which in doped crystals missed measurements by more, nearly always falling short, and sometimes had the wrong sign.", "Doping only moves the Fermi level in the static crystal's bands, which is crude at 10²¹ per cm³. Phonon drag and polarons are left out, and whether the crystal can be so doped or so heated isn't calculated."], "caution": "Some of these results are doubtful; see the notes after them.", "structure": {"cell": {"a": 4.53, "c": 55.433}, "sites": [["Hg", "3a", 0, 0, 0], ["Hg", "3a", 0, 0, 0.1949], ["Hg", "3a", 0, 0, 0.3904], ["Hg", "3a", 0, 0, 0.5973], ["Hg", "3a", 0, 0, 0.7925], ["Te", "3a", 0, 0, 0.1443], ["Te", "3a", 0, 0, 0.5467], ["Te", "3a", 0, 0, 0.742], ["Te", "3a", 0, 0, 0.9489], ["S", "3a", 0, 0, 0.3444]], "relaxed_in": "r²SCAN+rVV10", "starting_structure": "a calculated one from the Alexandria database"}, "values": {"net_doping_per_cm3": [1e+18, 1e+19, 1e+20, 1e+21], "seebeck_coefficient_microvolt_per_K": {"300 K": [26, 100, 79, 24], "600 K": [-1, 33, 128, 51], "900 K": [-2, 14, 117, 78]}, "seebeck_coefficient_with_scattering_by_density_of_states_microvolt_per_K": {"300 K": [64, 41, 15, 2], "600 K": [-16, -4, 28, 11], "900 K": [-58, -50, 5, 22]}, "seebeck_coefficient_by_axis_microvolt_per_K": {"a": {"300 K": [38, 108, 78, 24], "600 K": [7, 41, 129, 51], "900 K": [2, 19, 120, 78]}, "c": {"300 K": [-40, 51, 85, 28], "600 K": [-51, -22, 121, null], "900 K": [-29, -16, 99, null]}}, "conductivity_over_relaxation_time_1e18_per_ohm_m_s": {"300 K": [0.68, 0.94, 4.4, 27], "600 K": [2.0, 2.0, 4.3, 27], "900 K": [3.8, 3.7, 4.9, 27]}, "conductivity_over_relaxation_time_by_axis_1e18_per_ohm_m_s": {"a": {"300 K": [0.87, 1.2, 6.0, 36], "600 K": [2.6, 2.7, 5.8, 36], "900 K": [4.9, 4.9, 6.6, 35]}, "c": {"300 K": [0.3, 0.35, 1.3, 9.4], "600 K": [0.81, 0.79, 1.3, null], "900 K": [1.4, 1.4, 1.6, null]}}, "undoped_seebeck_coefficient_microvolt_per_K": {"300 K": 12, "600 K": -5, "900 K": -3}, "undoped_seebeck_coefficient_with_scattering_by_density_of_states_microvolt_per_K": {"300 K": 65, "600 K": -18, "900 K": -58}, "undoped_seebeck_coefficient_by_axis_microvolt_per_K": {"a": {"300 K": 23, "600 K": 3, "900 K": 1}, "c": {"300 K": -54, "600 K": -55, "900 K": -31}}, "undoped_conductivity_over_relaxation_time_1e18_per_ohm_m_s": {"300 K": 0.67, "600 K": 2.0, "900 K": 3.8}, "undoped_conductivity_over_relaxation_time_by_axis_1e18_per_ohm_m_s": {"a": {"300 K": 0.85, "600 K": 2.6, "900 K": 4.9}, "c": {"300 K": 0.31, "600 K": 0.82, "900 K": 1.4}}, "undoped_carriers_of_each_sign_per_cm3": {"300 K": 5.1e+18, "600 K": 2.1e+19, "900 K": 4.3e+19}, "fermi_level_below_the_valence_band_top_eV": {"300 K": [0.02, 0.04, 0.16, 0.46], "600 K": [0.02, 0.03, 0.13, 0.45], "900 K": [0.01, 0.02, 0.1, 0.44]}, "conductivity_mass_in_electron_masses": {"300 K": [0.33, 0.38, 0.64, 1.0], "600 K": [0.56, 0.57, 0.69, 1.0], "900 K": [0.7, 0.7, 0.76, 1.1]}, "seebeck_mass_in_electron_masses": {"300 K": [0.28, 0.31, 0.59, 0.81], "600 K": [0.48, 0.49, 0.63, 0.86], "900 K": [0.62, 0.63, 0.69, 0.91]}, "highest_power_factor_over_relaxation_time_1e10_W_per_m_K2_s": {"300 K": 3.1, "600 K": 9.2, "900 K": 16}, "doping_at_that_power_factor_per_cm3": {"300 K": 2e+20, "600 K": 3e+20, "900 K": 1e+21}, "seebeck_coefficient_at_that_power_factor_microvolt_per_K": {"300 K": 60, "600 K": 100, "900 K": 78}, "with_a_coefficient_of_at_least_100_microvolt_per_K": {"highest_power_factor_over_relaxation_time_1e10_W_per_m_K2_s": {"300 K": 2.0, "900 K": 16}, "doping_at_that_power_factor_per_cm3": {"300 K": 4e+19, "900 K": 5e+20}, "seebeck_coefficient_at_that_power_factor_microvolt_per_K": {"300 K": 101, "900 K": 100}}, "gap_of_these_bands_eV": 0.03}, "ground_state": {"method": "r²SCAN+rVV10", "program": "dft", "energy_above_hull_meV_per_atom": 34, "magnetic_order": "none"}, "notes_on_the_results": {"notes": ["The undoped crystal's own electrons and holes change the coefficient by 10 μV/K or more up to 10¹⁹ per cm³ at 300 K, up to 10²⁰ at 600 K and up to 10²⁰ at 900 K, and the second set's often at heavier doping and lower temperature too. Those values, of which some even have their sign reversed, hang on the gap, and on giving electrons and holes the same relaxation time. r²SCAN usually makes a gap too narrow.", "The bands have a gap of 0.03 eV, against a gap or overlap of under 0.05 eV without spin–orbit coupling. A narrow gap or an overlap can change much with the method, and these results with it.", "The sums count the calculated bands' states within 1.2 eV of the band edges, with BoltzTraP2's limit on the Fermi function's argument (fd._FD_XMAX) set to 60. For the second set, our script finds the mean squared velocity at each energy in bins of 0.005 meV, on up to eight randomly shifted k-meshes.", "BoltzTraP2 interpolated the bands from 245 k-points that symmetry leaves distinct, and misses further points near the edges by about 3 meV. The crystal's lattice planes lie up to 18.5 Å apart, so each k-point near a band edge was put on a line of 16 across the zone, at right angles to those planes. As a check, the sums were repeated with lines of half as many, and with a Fourier series that is smoother from one line to the next, and on a coarser mesh of the interpolated bands, each time with other random shifts. That changes the given tables of Seebeck coefficients and conductivities by 5% or less, with a coefficient's size taken as at least 86 μV/K and at most 500. Any that it changes by over 5%, or doesn't give, is null, as is an axis's coefficient wherever its conductivity is. So is any mass or power factor that rests on one, or itself changes by over 10%, or whose best doping isn't settled.", "If the real crystal has a gap, even HSE06 may leave it too narrow or closed, since the structure was relaxed without one, which can move the bonds that set it.", "The highest power factor is sought among the dopings of 10¹⁷ to 10²¹ per cm³ that give the coefficient the carriers' own sign, and leave the Fermi level within 0.5 eV of the gap. At 900 K it is still rising at one of those limits. At 300 and 900 K its coefficient is under 100 μV/K in size, so the carriers' own conduction of heat would leave a poor thermoelectric.", "The remaining notes are on the crystal's structure and ground state.", "The ground state's bands, in r²SCAN+rVV10, touch or overlap only slightly, and that functional can close a real gap."]}, "run_times": {"this_property": ["r²SCAN single point, 2 runs (10 atoms): 11 s (25 k-points) and 34 s (289 k-points) on 4 vCPUs.", "r²SCAN single point with band energies, 2 runs (10 atoms, 169 k-points): 26 s (bands at 88 k-points) and 31 s (bands at 267 k-points) on 16 vCPUs (AMD EPYC).", "r²SCAN single point with band energies, 2 runs (10 atoms, 169 k-points): 23 s (bands at 10 k-points) and 25 s (bands at 7 k-points) on 4 vCPUs (AMD EPYC).", "r²SCAN+SOC single point with band energies, 5 runs (10 atoms, 196 k-points): from 37 s (bands at 20 k-points) to 2.9 min (bands at 165 k-points) on 16 vCPUs, summing to 6.1 min.", "BoltzTraP2, band interpolation and Boltzmann transport, 4 runs (10 atoms, 26 bands): from 38 s (141 irreducible k-points) to 64 s (245 irreducible k-points) on 4 vCPUs (AMD EPYC), summing to 3.2 min.", "Together these used 2.2 vCPU-hours."]}}